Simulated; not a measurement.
{"formula": "ZrPdAl2", "space_group": "Pnma", "property": "electric field gradients and quadrupole couplings", "method": {"name": "r²SCAN", "program": "our DFT code", "known_error": "In our tests on 74 crystals, 83 quadrupole couplings of various elements lay typically 10% from the measured ones, and within 25% four times in five, though small ones can be far off."}, "notes": ["The gradients are for atoms at rest. Vzz is the tensor's principal value of largest size. A coupling is the size of eQVzz/h, for the isotope's tabulated quadrupole moment Q (Stone, IAEA, INDC(NDS)-0833, 2021). A site's number counts its element's sites in the structure's order.", "The gradient at Pd is what is left of large parts that cancel. In our repeats of gradients over 0.3 × 10²¹ V/m² that passed our other checks, our DFT code's and VASP's sizes differed by over a quarter at 3 of 36 sites of Pd and 12 of 55 of Pt."], "caution": "Some of these results are doubtful; see the notes after them.", "structure": {"cell": {"a": 6.468, "b": 4.204, "c": 9.964}, "sites": [["Zr", "4c", 0.2413, 0.25, 0.1724], ["Pd", "4c", 0.438, 0.25, 0.9031], ["Al", "4c", 0.0639, 0.25, 0.8367], ["Al", "4c", 0.2756, 0.25, 0.4617]], "relaxed_in": "r²SCAN", "starting_structure": "a calculated one from the Alexandria database"}, "values": {"sites": {"Zr": {"Vzz_1e21_V_per_m2": -0.99, "asymmetry": 0.14, "isotope": "91Zr", "quadrupole_coupling_size_MHz": 4.2, "highest_NQR_line_MHz": 1.25}, "Pd": {"Vzz_1e21_V_per_m2": 2.22, "asymmetry": 0.25, "isotope": "105Pd", "quadrupole_coupling_size_MHz": 35.5, "highest_NQR_line_MHz": 10.5}, "Al1": {"Vzz_1e21_V_per_m2": 1.16, "asymmetry": 0.45, "Vzz_axis": "at 89° to its shortest bond (to Pd)", "isotope": "27Al", "quadrupole_coupling_size_MHz": 4.12, "highest_NQR_line_MHz": 1.19}, "Al2": {"Vzz_1e21_V_per_m2": 1.22, "asymmetry": 0.41, "Vzz_axis": "at 46° to its shortest bond (to Pd)", "isotope": "27Al", "quadrupole_coupling_size_MHz": 4.31, "highest_NQR_line_MHz": 1.26}}}, "ground_state": {"method": "r²SCAN", "program": "our DFT code", "energy_above_hull_meV_per_atom": 50, "magnetic_order": "none"}, "notes_on_the_results": {"notes": ["By Löwdin's projections, Al1's p orbital along the axis of Vzz holds 0.76 electrons, and the two across it 0.81 each on average; Al2's p orbital along the axis of Vzz holds 0.79 electrons, and the two across it 0.81 each on average. These counts move charge from anions to cations, so they compare only between sites with like neighbours, and to about 0.03 electron. In our tests an imbalance of under 0.2 electron followed the gradient poorly.", "At Zr and Pd, a coarser mesh of k-points may change the gradient by up to a quarter, or by 0.04 × 10²¹ V/m² where it is small.", "The remaining notes are on the crystal's structure and ground state.", "Another structure of this formula, one from Alexandria in space group Cmcm, lies 15 meV per atom below the crystal."]}, "run_times": {"this_property": ["Our DFT code, r²SCAN single point with electric field gradients, 2 runs (16 atoms): 14 s (720 k-points) and 14 s (324 k-points) on 16 vCPUs.", "Our DFT code, r²SCAN single point (16 atoms, 324 k-points): 14 s on 16 vCPUs (AMD EPYC).", "Together these used 11 vCPU-minutes."]}}